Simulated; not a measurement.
{"formula": "InGa4Bi", "space_group": "F-43m", "property": "Bader charges", "method": {"name": "r²SCAN, with Bader's analysis of the density", "program": "our DFT code", "known_error": "In our tests on over 100 crystals, our DFT code's and VASP's mean charges of an element differed by 0.01 e in the median, and by about 0.3 e at most, in perchlorates, where our DFT code's match a calculation with all the electrons."}, "notes": ["A Bader charge is not an oxidation state: in a salt it's usually smaller, and in an alloy it also counts how the atoms share the space.", "Our own script averages the atoms' charges, and gives any maximum of the density on a bond between two like atoms of a non-metal or metalloid to those atoms.", "Electrons between the atoms, as in an electride, count as an atom's unless the density has a maximum there.", "The values leave out spin–orbit coupling."], "values": {"mean_charges_e": {"In": 0.21, "Ga": -0.06, "Bi": 0.04}, "mean_basin_volumes_Å3": {"In": 24.5, "Ga": 19.5, "Bi": 29.0}}, "structure": {"cell": {"a": 8.076}, "sites": [["In", "4a", 0, 0, 0], ["Ga", "16e", 0.6257, 0.6257, 0.6257], ["Bi", "4c", 0.25, 0.25, 0.25]], "relaxed_in": "r²SCAN", "starting_structure": "a calculated one from the Alexandria database"}, "ground_state": {"method": "r²SCAN", "program": "our DFT code", "energy_above_hull_meV_per_atom": 218, "magnetic_order": "none"}, "run_times": {"this_property": ["Our DFT code, r²SCAN single point with Bader charges (6 atoms, 9×9×9 k-mesh): 13 s on 4 vCPUs (AMD EPYC)."]}}